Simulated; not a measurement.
{"formula": "ScIr2", "space_group": "Fd-3m", "property": "relaxed structure and ground state", "method": {"name": "PBEsol", "program": "dft", "in_general": "The crystal is relaxed with density functional theory in a plane-wave PAW code, using PBEsol, a GGA functional, with spin. DFT starts from a learned potential's guess (PET-MAD or PET-OMat) where that lies near the starting structure, and from the starting structure too where the guess goes far. A few collinear magnetic orders are tried wherever a moment survives, and the relaxation keeps the starting symmetry unless such an order lowers it. All this is at 0 K, for perfectly ordered crystals, without zero-point energy, spin–orbit coupling, a Hubbard U or long-range dispersion forces."}, "structure": {"origin_choice": 2, "cell": {"a": 7.323}, "sites": [["Sc", "8a", 0.125, 0.125, 0.125], ["Ir", "16d", 0.5, 0.5, 0.5]], "relaxed_in": "PBEsol", "starting_structure": "a measured one from the Crystallography Open Database", "before_relaxation": {"space_group": "Fd-3m", "origin_choice": 2, "cell": {"a": 7.348}, "sites": [["Sc", "8a", 0.125, 0.125, 0.125], ["Ir", "16d", 0.5, 0.5, 0.5]]}}, "values": {"volume_Å3_per_atom": 16.37, "density_g_per_cm3": 14.52, "formation_energy_eV_per_atom": -0.726, "band_gap_eV": 0.0, "magnetic_order": "none"}, "measured": ["Measured at an unlisted temperature: a = 7.348 Å (Compton and Matthias, Acta Crystallographica 12, 651, 1959; COD 2310175). The relaxed volume is 1.0% smaller."], "notes_on_the_results": {"notes": ["Relaxed ScIr₂: space group Fd-3m, 6 atoms in the primitive cell, 16.37 Å³ per atom, 14.52 g/cm³", "Neighbours: Sc has 12 Ir at 3.04 Å and 4 Sc at 3.17 Å. Ir has 6 Ir at 2.59 Å and 6 Sc at 3.04 Å [icosahedron].", "Formation energy: −0.726 eV per atom, from hcp Sc (space group P6_3/mmc) and fcc Ir (space group Fm-3m).", "Magnetism: no moments. No lower state came from starting with parallel spins.", "Band gap (PBEsol): none, so it is a metal. The density of states at the Fermi level, averaged over about 0.1 eV, is 0.63 per eV per atom."]}, "run_times": {"this_calculation": ["PBEsol single point, 5 runs (6 atoms): from 3 s (7×7×7 k-mesh, light settings) to 5 s (1,024 k-points) on 4 vCPUs (Intel Xeon), summing to 20 s.", "PBEsol relaxation (6 atoms, 7×7×7 k-mesh, 5 steps): 5 s on 4 vCPUs (Intel Xeon).", "PBEsol single point with band energies (6 atoms, 432 k-points, bands at 96 k-points): 6 s on 4 vCPUs (Intel Xeon).", "Together these used 2.1 vCPU-minutes."]}}